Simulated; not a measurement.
{"formula": "C12H11N3OS", "space_group": "P-1", "property": "spin–orbit splittings at the band edges", "method": {"name": "r²SCAN with spin–orbit coupling", "program": "dft", "known_error": "In our tests on 11 semiconductors with no atom heavier than tellurium, r²SCAN's split-off energies were typically 5% under the measured ones (in Carrier and Wei, arXiv:cond-mat/0403409), while its gaps are usually too narrow, and its spin splittings have had only one test against measurement (Sakano et al., arXiv:1205.3005)."}, "notes": ["The bands, and so the gap, were made self-consistent with spin–orbit coupling, with no atom moved.", "The crystal has an inversion, which with time reversal keeps every level twofold, so no band's spins are split.", "Coordinates of k are in the reciprocal axes of the conventional cell.", "The remaining notes are on the crystal's structure and ground state.", "In a crystal of molecules, the gap in r²SCAN+rVV10 was typically 35 to 45% narrower than by G₀W₀ in our tests."], "structure": {"cell": {"a": 5.892, "b": 9.55, "c": 10.694, "alpha": 68.41, "beta": 84.29, "gamma": 88.67}, "sites": [["C", "2i", -0.0097, 0.4989, 0.1815], ["C", "2i", 0.0598, 0.4136, 0.7439], ["C", "2i", 0.2272, 0.8656, 0.5794], ["C", "2i", 0.2067, 0.5497, 0.1099], ["C", "2i", 0.2329, 0.7832, 0.4962], ["C", "2i", 0.2403, 0.9711, 0.8176], ["C", "2i", 0.2743, 0.665, 0.146], ["C", "2i", 0.401, 0.3147, 0.4347], ["C", "2i", 0.4084, 0.8577, 0.6563], ["C", "2i", 0.4044, 0.2314, 0.3518], ["C", "2i", 0.4181, 0.6919, 0.4894], ["C", "2i", 0.4777, 0.7543, 0.1094], ["H", "2i", 0.1112, 0.5931, 0.8196], ["H", "2i", 0.0847, 0.937, 0.5853], ["H", "2i", 0.0945, 0.792, 0.4341], ["H", "2i", 0.2031, 0.4098, 0.6744], ["H", "2i", 0.1721, 0.0851, 0.9469], ["H", "2i", 0.2548, 0.385, 0.4386], ["H", "2i", 0.2626, 0.2351, 0.2934], ["H", "2i", 0.3011, 0.5073, 0.0399], ["H", "2i", 0.3939, 0.2691, 0.9611], ["H", "2i", 0.4206, 0.6287, 0.4234], ["H", "2i", 0.4359, 0.0038, 0.2641], ["O", "2i", 0.1105, 0.6879, 0.236], ["N", "2i", 0.2873, 0.0734, 0.8722], ["N", "2i", 0.4136, 0.9447, 0.7375], ["N", "2i", 0.4908, 0.1465, 0.8383], ["S", "2i", 0.0185, 0.1139, 0.1432]], "relaxed_in": "r²SCAN+rVV10", "starting_structure": "a measured one from the Crystallography Open Database"}, "values": {"r²SCAN_gap_without_the_coupling_eV": 2.09, "r²SCAN_gap_with_the_coupling_eV": 2.09, "valence_top_at": "zone-boundary point k = (0, 0, 0.5)", "conduction_bottom_at": "zone-boundary point k = (0.5, 0, 0)", "valence_spin_splitting_meV": 0, "valence_spin_splitting_coefficient_α_eV_Å": 0, "conduction_spin_splitting_meV": 0, "conduction_spin_splitting_coefficient_α_eV_Å": 0}, "ground_state": {"method": "r²SCAN+rVV10", "program": "dft", "energy_above_hull_meV_per_atom": 274, "magnetic_order": "none"}, "notes_on_the_results": {"notes": ["Without the coupling, neither edge is a threefold level that lies clear of the other bands, so no split-off energy is given.", "The remaining notes are on the crystal's structure and ground state.", "Its volume ends 9% smaller than in the measured structure from which it began. The calculation leaves out thermal and zero-point expansion."]}, "run_times": {"this_property": ["r²SCAN single point, 2 runs (56 atoms): 10 s (16 k-points) and 24 s (72 k-points) on 16 vCPUs (Intel Xeon).", "r²SCAN single point with band energies, 2 runs (56 atoms, 16 k-points): 11 s (bands at 82 k-points) and 24 s (bands at 29 k-points) on 16 vCPUs.", "r²SCAN+SOC single point with band energies (56 atoms, 16 k-points, with a search for the band edges over many further k-points): 37 s on 16 vCPUs (Intel Xeon).", "Together these used 28 vCPU-minutes."]}}